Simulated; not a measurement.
{"material": "amorphous Si₅₉Ba₂₈Mg₁₃ oxynitride with 43% N", "nominal_atomic_percent": {"Ba": 12.13, "Mg": 5.63, "N": 24.37, "O": 32.31, "Si": 25.56}, "how_its_cells_were_made": "The learned potential PET-MAD-S 1.6 cooled 6 melts of about 98 atoms (starting temperature 3700 to 4200 K) at 81 to 93 K/ps, with its pressure corrected to DFT's, to 45% of their starting temperature, and then to 300 K in a few ps. VASP, in r²SCAN+rVV10 without spin, then relaxed each glass's atoms and volume at 0 K. Springs kept the hot anions from pairing. So fast a quench leaves more disorder than a real glass has, and the composition may really crystallise or unmix.", "cell": "Number 4 of 5. One cell's values scatter about the glass's.", "atoms_in_the_cell": {"Ba": 12, "Mg": 5, "N": 24, "O": 33, "Si": 26}, "structure": {"method": "A learned potential's quench, last relaxed in r²SCAN+rVV10 by our DFT code.", "cubic_cell_side_angstrom": 11.427, "positions_angstrom": {"Ba": [[6.12, 4.69, 3.84], [4.01, 5.19, 0.39], [2.86, 7.95, 8.55], [5.88, 0.09, 3.34], [11.33, 3.9, 5.42], [7.75, 6.06, 10.2], [9.57, 1.49, 2.4], [4.86, 0.46, 8.04], [2.12, 3.74, 8.65], [11.24, 8.8, 4.12], [2.66, 9.31, 1.99], [0.76, 11.18, 6.8]], "Mg": [[8.72, 11.29, 8.55], [3.58, 1.06, 0.5], [10.01, 5.23, 1.45], [0.41, 7.84, 0.29], [5.44, 7.97, 4.44]], "N": [[10.16, 7.2, 8.94], [6.3, 10.53, 0.04], [8.1, 9.13, 9.73], [8.78, 1.78, 7.7], [10.87, 6.41, 6.18], [5.26, 9.38, 9.11], [0.02, 2.42, 9.8], [7.25, 10.41, 7.41], [7.22, 6.84, 5.16], [6.79, 9.5, 4.77], [8.36, 0.44, 5.19], [2.3, 5.84, 6.89], [4.32, 2.97, 7.17], [7.21, 8.02, 0.88], [4.6, 8.1, 0.11], [8.65, 3.26, 10.27], [10.79, 4.76, 8.49], [10.59, 4.98, 11.0], [3.72, 1.25, 4.92], [10.42, 0.4, 0.15], [7.26, 1.67, 0.94], [8.9, 8.02, 3.29], [6.84, 2.83, 5.83], [1.63, 6.21, 4.48]], "O": [[8.89, 9.76, 0.97], [3.39, 4.06, 4.9], [6.82, 7.58, 7.85], [1.16, 7.08, 1.94], [5.98, 5.21, 6.97], [8.66, 3.83, 1.64], [5.39, 6.35, 2.1], [0.43, 2.46, 1.09], [1.2, 6.57, 10.13], [9.06, 9.14, 5.69], [3.38, 0.35, 2.36], [6.48, 4.31, 0.18], [5.04, 1.4, 10.68], [9.77, 7.15, 0.87], [1.94, 4.61, 2.21], [1.67, 9.21, 10.83], [4.33, 6.51, 4.95], [10.21, 10.05, 8.27], [1.34, 8.41, 6.36], [7.38, 0.93, 9.7], [2.37, 10.76, 8.72], [1.68, 2.19, 3.28], [1.78, 2.46, 6.44], [1.68, 0.59, 11.02], [1.5, 11.08, 4.16], [10.6, 9.14, 10.67], [3.03, 2.83, 0.89], [3.71, 10.63, 11.03], [11.39, 9.59, 1.62], [8.48, 5.68, 7.37], [5.14, 8.86, 2.69], [11.02, 5.12, 3.08], [6.57, 3.22, 8.57]], "Si": [[4.96, 9.56, 10.75], [1.05, 5.81, 2.93], [7.68, 3.26, 0.45], [7.58, 9.43, 11.36], [7.89, 2.4, 9.02], [8.73, 8.03, 1.69], [7.99, 1.71, 6.22], [10.34, 3.68, 9.91], [1.77, 3.01, 1.87], [3.06, 5.63, 5.34], [7.84, 10.33, 5.83], [2.21, 10.61, 10.3], [7.12, 6.37, 6.75], [8.02, 8.25, 4.66], [11.17, 5.96, 9.78], [6.47, 0.83, 11.13], [2.57, 0.81, 3.74], [9.82, 8.85, 9.26], [10.06, 6.08, 7.58], [5.89, 3.55, 7.09], [10.49, 10.23, 0.48], [6.78, 9.14, 8.44], [0.22, 1.46, 11.14], [1.08, 6.81, 6.11], [5.57, 7.83, 1.48], [3.33, 2.63, 5.83]]}}, "density": {"method": "The volume that VASP's r²SCAN+rVV10 gave after the learned potential's quench.", "known_error": "It was 4% from the measured density (root mean square) in 45 oxide glasses and dense films.", "g_per_cm3": 3.74}, "thermal_conductivity": {"method": "Calculated by the harmonic theory of Allen and Feldman, in r²SCAN+rVV10 without spin, by our plane-wave PAW DFT code. That relaxed the cell's atoms again at its volume, to 0.003 eV/Å, and found its force constants by perturbation theory, at 500 eV and Γ. They were interpolated to 4×4×4 wavevectors, with the long-ranged forces of the Born charges. A mode's diffusivity sums its couplings to the others by the heat flux, and we gave that sum's delta function a Gaussian's standard deviation of 1.4 meV, which is four spacings of the lower half of the modes. The modes have Bose–Einstein statistics, and the structure is frozen at every temperature. Anharmonicity, the long free paths of sound waves, any electrons' heat and a film's interfaces are left out.", "known_error": "It usually reads low, and it failed its check on films. For about 55 bulk oxide glasses at room temperature, it gave a median 0.8 of the measured value, and 0.65 to 1.1 for eight in ten. About a quarter of those were measured as diffusivities, which we multiplied by our own heat capacities. For 19 oxide and nitride films the median was 0.8 too, but that range was 0.5 to 1.6, and it predicted the changes between one laboratory's films no better than assuming none. In–Zn and In–Ga–Zn oxides read 0.45 to 0.75, and no oxide of Hf or Zr could be checked. Other temperatures are nearly unchecked, and the cold values can be much lower still, as Si₃N₄'s was at 100 K.", "at_300_k_w_per_m_k": 0.653, "along_x_y_and_z_at_300_k_w_per_m_k": [0.601, 0.738, 0.62], "by_temperature_w_per_m_k": {"100 K": 0.309, "150 K": 0.439, "200 K": 0.533, "250 K": 0.602, "300 K": 0.653, "400 K": 0.722, "500 K": 0.764, "600 K": 0.791}}, "dielectric_response": {"method": "Perturbation theory in r²SCAN+rVV10 by our DFT code, on a shifted 2×2×2 mesh, with the ions' part from the harmonic modes at Γ. One soft mode can dominate that part in a cell.", "known_error": "These weren't themselves checked against measurements. In 356 oxide cells both constants were a median 2% above those of a method in VASP, whose static constant erred by about 25% against measured oxides. That one was 1.6 to 1.8 times too high for five of nine films with much La or Zr, and only 0.4 to 0.6 of the four highest measured constants, those of Nb₂O₅, SrTa₂O₆, LaLuO₃ and a bismuth borate.", "electronic_dielectric_constant": 3.24, "static_dielectric_constant": 10.1, "mean_born_charges_e": {"Ba": 2.65, "Mg": 2.04, "N": -2.26, "O": -1.96, "Si": 2.95}}, "notes_on_the_results": {"remarks": ["One melt gave no relaxation. The relaxation stalled."]}, "run_times": ["r²SCAN+rVV10 relaxation, perturbation theory with a field and Allen–Feldman sums in our DFT code (100 atoms): 538 s on 16 vCPUs (AMD EPYC)."]}